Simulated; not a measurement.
{"series": "Capture at the levels of F_O–F_O in monoclinic HfO₂", "what_changes": "the charge", "about": "These values are gathered from the members' own records, and the series may have further members that aren't given here. A pair of members is compared in the methods that have both. The methods disagree on it if two put it in opposite orders, each by more than any stated margin, and it's otherwise too close to tell if one is within that margin. Signs are counted likewise. A percentage is null where the mean size is within the margin. Agreement between methods doesn't show that they're right.", "quantities": [{"quantity": "the level above the valence band, in eV", "methods_and_checks": ["DFT, in supercells of 120 to 224 sites, with the screened hybrid HSE06, r²SCAN with 1/ε∞ of exact exchange (DD-r²SCAN), the middle-range hybrid HISS and plain r²SCAN. Each has its own band edges and its own curves, along the line between the two charges' minima. A small v is a vacancy. HSE06's levels passed their lab check, missing 55 measured ones, mostly in Si, Ge and GaN, by 0.13 eV on average (10% of the gap), while HISS's and r²SCAN's failed it. HSE06's differences within a host missed by 0.14 eV, nearly their own mean size, its only three in oxides were about 0.4 eV too shallow, and no gate oxide or silicon nitride was checked."], "members": [{"member": "(+2/+1)", "note": "It lies on site 2 of O's 2 kinds (3 Hf at a mean 2.08 Å in the crystal) and site 2 of O's 2 kinds (3 Hf at a mean 2.08 Å in the crystal). +1 is never the stable charge. Its own record has further notes.", "HSE06": 5.39, "DD-r²SCAN": 5.9, "HISS": 6.15}, {"member": "(0/-1)", "note": "It lies on site 2 of O's 2 kinds (3 Hf at a mean 2.08 Å in the crystal) and site 2 of O's 2 kinds (3 Hf at a mean 2.08 Å in the crystal). Its own record has further notes. In F_O–F_O(0), F has left its site. In F_O–F_O(-1), F has left its site. It's outside the gap in r²SCAN.", "HSE06": 5.5, "DD-r²SCAN": 5.99, "HISS": 6.23, "r²SCAN": 4.65}, {"member": "(-1/-2)", "note": "It lies on site 2 of O's 2 kinds (3 Hf at a mean 2.08 Å in the crystal) and site 2 of O's 2 kinds (3 Hf at a mean 2.08 Å in the crystal). Its own record has further notes. In F_O–F_O(-1), F has left its site. In F_O–F_O(-2), F has left its site. It's outside the gap in r²SCAN.", "HSE06": 5.53, "DD-r²SCAN": 6.09, "HISS": 6.31, "r²SCAN": 4.7}], "agreement": {"margin": 0.03, "all methods": {"on_each_member's_sign": {"agree": 3, "disagree": 0}, "on_each_pair's_order": {"disagree": 0}}, "DD-r²SCAN against HSE06": {"on_each_member's_sign": {"agree": 3, "disagree": 0}, "on_each_pair's_order": {"disagree": 0}, "mean_difference": 0.52, "mean_absolute_difference_as_percent_of_the_mean_size": 9.5, "mean_absolute_difference_in_changes_between_members_as_percent_of_their_mean_size": 50.0}, "HISS against HSE06": {"on_each_member's_sign": {"agree": 3, "disagree": 0}, "on_each_pair's_order": {"disagree": 0}, "mean_difference": 0.757, "mean_absolute_difference_as_percent_of_the_mean_size": 13.8, "mean_absolute_difference_in_changes_between_members_as_percent_of_their_mean_size": 35.7}, "r²SCAN against HSE06": {"on_each_member's_sign": {"disagree": 0}, "on_each_pair's_order": {"agree": 0, "disagree": 0}, "mean_difference": -0.84, "mean_absolute_difference_as_percent_of_the_mean_size": 15.2, "mean_absolute_difference_in_changes_between_members_as_percent_of_their_mean_size": 66.7}}}, {"quantity": "the mean of the two charges' relaxation energies, in eV", "methods_and_checks": ["DFT, in supercells of 120 to 224 sites, with the screened hybrid HSE06, r²SCAN with 1/ε∞ of exact exchange (DD-r²SCAN), the middle-range hybrid HISS and plain r²SCAN. Each has its own band edges and its own curves, along the line between the two charges' minima. A small v is a vacancy. These missed their lab check: 20 in HSE06, mostly in GaN, were too large by 0.17 eV on average (53% of their mean), as an offset and not a factor, though changes within a host were good to 28%."], "members": [{"member": "(+2/+1)", "note": "It lies on site 2 of O's 2 kinds (3 Hf at a mean 2.08 Å in the crystal) and site 2 of O's 2 kinds (3 Hf at a mean 2.08 Å in the crystal). +1 is never the stable charge. Its own record has further notes. HSE06's, DD-r²SCAN's and HISS's rest on an extended curve.", "HSE06": 0.83, "DD-r²SCAN": 0.97, "HISS": 0.99}, {"member": "(0/-1)", "note": "It lies on site 2 of O's 2 kinds (3 Hf at a mean 2.08 Å in the crystal) and site 2 of O's 2 kinds (3 Hf at a mean 2.08 Å in the crystal). Its own record has further notes. In F_O–F_O(0), F has left its site. In F_O–F_O(-1), F has left its site. HSE06's, DD-r²SCAN's, HISS's and r²SCAN's rest on an extended curve.", "HSE06": 0.96, "DD-r²SCAN": 0.97, "HISS": 0.99}, {"member": "(-1/-2)", "note": "It lies on site 2 of O's 2 kinds (3 Hf at a mean 2.08 Å in the crystal) and site 2 of O's 2 kinds (3 Hf at a mean 2.08 Å in the crystal). Its own record has further notes. In F_O–F_O(-1), F has left its site. In F_O–F_O(-2), F has left its site. r²SCAN's rests on an extended curve.", "HSE06": 0.72, "DD-r²SCAN": 0.77, "r²SCAN": 0.6}]}, {"quantity": "the classical barrier to capturing an electron, in eV, where the level is in the gap and the curves give one under 2.5", "methods_and_checks": ["DFT, in supercells of 120 to 224 sites, with the screened hybrid HSE06, r²SCAN with 1/ε∞ of exact exchange (DD-r²SCAN), the middle-range hybrid HISS and plain r²SCAN. Each has its own band edges and its own curves, along the line between the two charges' minima. A small v is a vacancy. These missed their lab check: half of 16 in HSE06 were 0.12 to 2.3 eV where the measured activation energy is under 0.09, so a high one doesn't show that the real capture is slow."], "members": [{"member": "(+2/+1)", "note": "It lies on site 2 of O's 2 kinds (3 Hf at a mean 2.08 Å in the crystal) and site 2 of O's 2 kinds (3 Hf at a mean 2.08 Å in the crystal). +1 is never the stable charge. Its own record has further notes. HSE06's, DD-r²SCAN's and HISS's rest on an extended curve.", "HSE06": 0.05, "DD-r²SCAN": 0.01, "HISS": 0.06}, {"member": "(0/-1)", "note": "It lies on site 2 of O's 2 kinds (3 Hf at a mean 2.08 Å in the crystal) and site 2 of O's 2 kinds (3 Hf at a mean 2.08 Å in the crystal). Its own record has further notes. In F_O–F_O(0), F has left its site. In F_O–F_O(-1), F has left its site. HSE06's and DD-r²SCAN's rest on an extended curve.", "DD-r²SCAN": 0.03}, {"member": "(-1/-2)", "note": "It lies on site 2 of O's 2 kinds (3 Hf at a mean 2.08 Å in the crystal) and site 2 of O's 2 kinds (3 Hf at a mean 2.08 Å in the crystal). Its own record has further notes. In F_O–F_O(-1), F has left its site. In F_O–F_O(-2), F has left its site.", "DD-r²SCAN": 0.02, "HISS": 0.09}]}]}